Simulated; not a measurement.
{"title": "SiH₂* → SiH* + H*, bridging the two atoms of one dimer (Si and Ge) on Si(001)-2×1", "sort": "decomposition of an adsorbed fragment", "process": "epitaxy on Si from the vapour, or its doping, pretreatment or contamination", "equation": "SiH₂* → SiH* + H*", "surface": "Si(001)-2×1: rows of dimers, eight to a cell. It is clean but for the reacting site. The site is the two atoms of one dimer (Si and Ge), which the group bridges. In the equation, * marks a group on the surface.", "series": [{"series": "decomposition of an adsorbed fragment, as the site's atoms change (reaction: SiH₂* → SiH* + H*; crystal: Si; face: (001)-2×1; cover of the other sites: none; site: the two atoms of one dimer, bridged)", "what_changes": "the site's atoms", "here": "bridging the two atoms of one dimer (Si and Ge)"}, {"series": "decomposition of an adsorbed fragment, as the site changes (reaction: SiH₂* → SiH* + H*; crystal: Si; face: (001)-2×1; cover of the other sites: none; site's atoms: Si and Ge)", "what_changes": "the site", "here": "bridging the two atoms of one dimer (Si and Ge)"}], "method": {"slab": "The slab has 7 atomic layers, and was built at the bulk's r²SCAN+rVV10 lattice constants. Its lowest two layers are held, as is the underside's ending of H. The top's reconstruction and cover were chosen, and weren't tested against others. For this record DFT relaxed all but the 64 held atoms of the slab's 147 (GeSi₁₁₂H₃₄), in a periodic cell of 15.37 by 15.37 Å at 90° (2.36 nm²) that is 25 Å high.", "dft": "Plane-wave PAW DFT in our DFT code, with a cutoff of 510 eV (around which the plane waves fade out), the single k-point (0.25, 0.25), Gaussian smearing of 0.02 eV and a dipole correction. Structures were converged on r²SCAN+rVV10's own forces, to 0.03 eV/Å unless a doubt says otherwise, by our optimiser, in which a learned potential only chooses the next point. Each energy is then a single point with a search for lower electronic states, magnetic ones included. The values in HSE06-D3(BJ), rev-vdW-DF2 and RPBE are such single points on r²SCAN+rVV10's structures, and not those methods' own minima or saddles. RPBE has no dispersion term, so can put a state that dispersion binds, as it does a large adsorbed molecule, far too high.", "search": "Paths were searched with the potential PET-MAD (PET-MAD-S 1.6, learned from r²SCAN without spin), with D3(BJ) added. From 4 choices of reacting atoms it relaxed 101 poses with the bonds half made, tried to climb from 8 of them to saddles, and drove the bonds from 10 other starts, and found 17 paths, repeats included. 3 of the lowest paths were then tried in DFT. The record gives one that runs downhill from the gas if there is one, and otherwise the lowest, preferring those without side reactions. Each saddle has a negative curvature in DFT, and was followed down on both sides. A lower path, or another reaction altogether, may exist.", "zero_point_terms": "They are harmonic, from the vibrations of 9 atoms at and around the reacting bonds, with all the others held. Each is for r²SCAN+rVV10's own states, and needn't suit a method whose value is between others.", "warnings": "The optimiser's points go through the program's interface for dynamics, which can warn of a trajectory's energy whenever the search jumps to an unrelated structure. A real change of electronic state at a given structure shows against its single point, and is then listed as a doubt."}, "known_errors": ["This sort of step missed our check against measurements. Against a barrier that we estimated from the measured lifetime of SiH₃ on Si(001) and an assumed prefactor, with zero-point terms added and the lowest of our mechanisms, r²SCAN+rVV10 was 0.34 eV too low (36% of its size). On the same structures the error was 0.34 eV (37%) in HSE06-D3(BJ), 0.53 eV (56%) in rev-vdW-DF2, 0.40 eV (43%) in RPBE.", "In 94 random steps of this kind, a second search with two to four times the tries found a path more than 0.1 eV lower, or one with no barrier, in 6, where barriers averaged 1.0 eV. Six slower ones hadn't ended, and neither search can find a mechanism that wasn't among its routes.", "On our structures, mostly of non-metals, VASP's single points repeated 133 of r²SCAN+rVV10's barriers to 0.008 eV on average (1% of their mean size), and 159 reaction energies to 0.012 eV (1%). A finer k-mesh moved such values by under 0.01 eV on average (under 1%), and by 0.17 eV at most.", "Energies are electronic ones, extrapolated to no smearing, with no zero-point, thermal or entropy terms and no spin–orbit coupling. They hold for this slab and coverage, and the slab's size wasn't varied for this case."], "doubts": ["Some of these results are doubtful; see the notes after them."], "reacting_bonds": {"site_and_mechanism": "the group's H moves to a surface Si atom that is two bonds from its site", "bonds_to_form": ["H147–Si7"], "bonds_to_break": ["Si145–H147"]}, "outcome": "One saddle was found on the path.", "values": [{"quantity": "barrier", "definition": "The energy of the saddle less that of the surface before the step.", "eV": {"r²SCAN+rVV10": 1.06, "HSE06-D3(BJ)": 1.16, "rev-vdW-DF2": 0.93, "RPBE": 0.96}, "agreement": "The slab's 3 methods with dispersion span 0.23 eV, or 22% of r²SCAN+rVV10's value.", "zero_point_term_to_add_eV": {"r²SCAN+rVV10": -0.1}}, {"quantity": "reverse barrier", "definition": "The energy of the saddle less that of the path's end.", "eV": {"r²SCAN+rVV10": 1.04, "HSE06-D3(BJ)": 1.08, "rev-vdW-DF2": 0.83, "RPBE": 0.83}, "agreement": "The slab's 3 methods with dispersion span 0.25 eV, or 24% of r²SCAN+rVV10's value.", "zero_point_term_to_add_eV": {"r²SCAN+rVV10": -0.08}}, {"quantity": "reaction energy", "definition": "The energy of the path's end less that of the surface before the step. It's negative where the step releases energy. The product is the minimum in which this path ends, and may not be the lowest.", "eV": {"r²SCAN+rVV10": 0.02, "HSE06-D3(BJ)": 0.08, "rev-vdW-DF2": 0.1, "RPBE": 0.14}, "agreement": "The slab's 3 methods with dispersion agree on the sign, and span 0.08 eV.", "zero_point_term_to_add_eV": {"r²SCAN+rVV10": -0.02}}], "rate_constants": {"about": "log₁₀ of rates in s⁻¹ over one saddle at one site, by harmonic transition-state theory. Each takes its method's energies, and r²SCAN+rVV10's quantum vibrations of the atoms that the zero-point terms cover, with those under 50 cm⁻¹ raised to that. The spread is that of the methods with dispersion. It isn't the whole error, since tunnelling, other paths, anharmonic motion and the other atoms' entropy are left out. None is given where a barrier is too low for the theory, or from a molecule that the method binds by under 3kT. They haven't been checked against measurements, and aren't rates of growth or etching.", "tables": [{"of": "From the surface before the step over the saddle.", "rates": [{"celsius": 400, "log10_per_second": {"r²SCAN+rVV10": 5.7, "HSE06-D3(BJ)": 5.0, "rev-vdW-DF2": 6.6, "RPBE": 6.4}, "spread_in_decades": 1.6}, {"celsius": 600, "log10_per_second": {"r²SCAN+rVV10": 7.4, "HSE06-D3(BJ)": 6.8, "rev-vdW-DF2": 8.1, "RPBE": 8.0}, "spread_in_decades": 1.3}, {"celsius": 800, "log10_per_second": {"r²SCAN+rVV10": 8.5, "HSE06-D3(BJ)": 8.0, "rev-vdW-DF2": 9.1, "RPBE": 9.0}, "spread_in_decades": 1.1}, {"celsius": 1000, "log10_per_second": {"r²SCAN+rVV10": 9.2, "HSE06-D3(BJ)": 8.8, "rev-vdW-DF2": 9.7, "RPBE": 9.6}, "spread_in_decades": 0.9}]}, {"of": "Backwards from the path's end over the saddle.", "rates": [{"celsius": 400, "log10_per_second": {"r²SCAN+rVV10": 5.9, "HSE06-D3(BJ)": 5.6, "rev-vdW-DF2": 7.4, "RPBE": 7.4}, "spread_in_decades": 1.8}, {"celsius": 600, "log10_per_second": {"r²SCAN+rVV10": 7.6, "HSE06-D3(BJ)": 7.3, "rev-vdW-DF2": 8.8, "RPBE": 8.8}, "spread_in_decades": 1.5}, {"celsius": 800, "log10_per_second": {"r²SCAN+rVV10": 8.6, "HSE06-D3(BJ)": 8.5, "rev-vdW-DF2": 9.6, "RPBE": 9.6}, "spread_in_decades": 1.1}, {"celsius": 1000, "log10_per_second": {"r²SCAN+rVV10": 9.4, "HSE06-D3(BJ)": 9.2, "rev-vdW-DF2": 10.2, "RPBE": 10.2}, "spread_in_decades": 1.0}]}]}, "notes": ["A separate search over sites and conformers found no product of this equation alone that lies more than 0.05 eV below this path's.", "HSE06-D3(BJ)'s values are less sure, since the program warned of the surface before the step, the saddle and the path's end (dispersion reference change)."], "states": {"about": "All of these are r²SCAN+rVV10's, unless a key names another method. An atom's number is its place in the cell, and a bonded neighbour is any atom within about 1.3 times the sum of the covalent radii, which at a saddle can be a mere contact. Energies count from the surface before the step, with any arriving gas far away. An imaginary wavenumber is from DFT's curvature along a direction that the optimiser's model gave, so its size is a lower limit. Stiff vibrations are the harmonic ones above 1300 cm⁻¹, of the atoms around the reacting bonds alone. Bader's charges are left out where their basins were doubtful, and on a slab with covalent bonds between like atoms, where their signs can mislead. Löwdin's are on another scale, and are too positive by the electrons that their orbitals miss, as their mean shows. Atoms' moments are Hirshfeld's. A slab's gap and edges are those of the whole thin slab at its k-points, surface states and underside included, so they aren't the material's own. Those points omit Γ, so they can overstate even the slab's gap, and serve only to compare states. The dipole is the whole cell's, and is positive where its positive end is on top.", "in_order": [{"state": "the surface before the step", "is": "a minimum", "energy_eV": 0.0, "lengths_Å": {"H147–Si7": 3.78, "Si145–H147": 1.48}, "stiff_vibrations_per_cm": [2203, 2232], "bonded_neighbours_Å": {"Si7": "Si8 2.33, Si19 2.38, Si23 2.39", "Si145": "H147 1.48, H146 1.48, Si11 2.30, Ge12 2.37", "H147": "Si145 1.48"}, "loewdin_charges_e": {"Si7": -0.14, "Si145": 0.4, "H147": -0.04, "mean of all atoms": 0.04}, "gap_eV": {"r²SCAN+rVV10": 0.6, "HSE06-D3(BJ)": 0.98}, "band_edges_from_the_vacuum_eV": {"r²SCAN+rVV10": {"highest_filled": -5.19, "lowest_empty": -4.59}, "HSE06-D3(BJ)": {"highest_filled": -5.36, "lowest_empty": -4.38}}, "dipole_e_Å": -0.14}, {"state": "the path's start", "is": "a minimum", "energy_eV": 0.0, "lengths_Å": {"H147–Si7": 3.78, "Si145–H147": 1.48}}, {"state": "the saddle", "is": "a saddle", "energy_eV": 1.06, "lengths_Å": {"H147–Si7": 1.68, "Si145–H147": 2.0}, "angles_deg": {"Si145–H147–Si7": 135}, "imaginary_wavenumber_per_cm": 838, "stiff_vibrations_per_cm": [2111], "bonded_neighbours_Å": {"Si7": "H147 1.68, Si8 2.37, Si23 2.37, Si19 2.41", "Si145": "H146 1.50, Si11 2.27, Ge12 2.42", "H147": "Si7 1.68"}, "loewdin_charges_e": {"Si7": 0.01, "Si145": 0.18, "H147": -0.01, "mean of all atoms": 0.04}, "gap_eV": {"r²SCAN+rVV10": 0.34, "HSE06-D3(BJ)": 0.65}, "dipole_e_Å": -0.21}, {"state": "the path's end", "is": "a minimum", "energy_eV": 0.02, "lengths_Å": {"H147–Si7": 1.49, "Si145–H147": 4.22}, "stiff_vibrations_per_cm": [2030, 2172], "bonded_neighbours_Å": {"Si7": "H147 1.49, Si19 2.36, Si23 2.36, Si8 2.39", "Si145": "H146 1.52, Si11 2.32, Ge12 2.38", "H147": "Si7 1.49"}, "loewdin_charges_e": {"Si7": 0.18, "Si145": 0.07, "H147": -0.04, "mean of all atoms": 0.04}, "moments_muB": {"cell": 0.0, "Si8": -0.56, "Si145": 0.26, "Si11": 0.18, "Ge12": 0.17}, "gap_eV": {"r²SCAN+rVV10": 0.49, "HSE06-D3(BJ)": 0.83}, "dipole_e_Å": -0.3}]}, "structures": {"about": "Positions in Å of the reacting groups and the atoms that hold them, with the vacuum along +z. The slab is periodic in its plane, so two bonded atoms may be printed a cell apart. The minima and saddles are r²SCAN+rVV10's.", "the path's start": "Si7 8.27 3.84 15.26; Si8 10.48 3.79 14.55; Si11 8.31 7.69 14.88; Ge12 10.86 7.69 15.02; Si19 7.78 2.02 13.80; Si23 7.81 5.67 13.80; Si145 9.41 7.69 16.90; H146 9.47 8.92 17.73; H147 9.47 6.45 17.72", "the saddle": "Si7 8.39 3.97 15.14; Si8 10.66 3.79 14.51; Si11 8.28 7.69 14.94; Ge12 10.93 7.55 15.22; Si19 7.73 2.03 13.87; Si23 7.81 5.76 13.70; Si145 9.25 6.82 16.80; H146 9.26 7.70 18.02; H147 8.63 4.94 16.50", "the path's end": "Si7 8.43 3.84 15.00; Si8 10.82 3.82 14.94; Si11 8.29 7.69 14.96; Ge12 10.94 7.67 15.05; Si19 7.79 1.95 13.75; Si23 7.79 5.75 13.77; Si145 9.50 7.68 16.94; H146 9.51 9.19 17.08; H147 7.88 3.82 16.39"}, "notes_on_the_results": {"doubts": ["A lower electronic state turned up at the path's end, and was relaxed there. The path itself was followed in a higher one."]}, "run_times": ["relaxations with the learned potential PET-MAD and D3(BJ) (147 atoms): 46 s on 8 vCPUs (AMD EPYC).", "r²SCAN+rVV10 relaxation in our DFT code, with the learned potential PET-MAD choosing the steps, 13 runs (147 to 149 atoms): 47 to 1,470 s each on 16 vCPUs (AMD EPYC, Intel Xeon).", "r²SCAN+rVV10 single point in our DFT code, with a search for lower electronic states, 14 runs (147 atoms): 128 to 946 s each on 16 vCPUs (AMD EPYC, Intel Xeon).", "search for the step's paths with the learned potential PET-MAD and D3(BJ) (147 atoms): 2,202 s on 16 vCPUs (AMD EPYC).", "r²SCAN+rVV10 search for saddles and their ends in our DFT code, with the learned potential PET-MAD choosing the steps (147 atoms): 1,024 s on 16 vCPUs (AMD EPYC).", "rev-vdW-DF2 single point in our DFT code, with a search for lower electronic states (147 atoms): 104 s on 16 vCPUs (AMD EPYC).", "RPBE single point in our DFT code, with a search for lower electronic states (147 atoms): 69 s on 16 vCPUs (Intel Xeon).", "HSE06-D3(BJ) single point in our DFT code, with a search for lower electronic states (147 atoms): 20 s on one H200.", "rev-vdW-DF2 single points on 2 structures in our DFT code, with a search for lower electronic states (147 atoms): 212 s on 16 vCPUs (AMD EPYC).", "RPBE single points on 2 structures in our DFT code, with a search for lower electronic states (147 atoms): 175 s on 16 vCPUs (AMD EPYC).", "HSE06-D3(BJ) single points on 2 structures in our DFT code, with a search for lower electronic states (147 atoms): 40 s on one H200.", "r²SCAN+rVV10 force constants by finite differences in our DFT code, 3 runs (147 atoms): 749 to 2,839 s each on 16 vCPUs (AMD EPYC).", "search for the lowest product with the learned potential PET-MAD and D3(BJ) (147 atoms): 430 s on 16 vCPUs (AMD EPYC)."]}